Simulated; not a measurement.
{"formula": "ErNi2B2C", "space_group": "I4/mmm", "property": "Bader charges", "method": {"name": "r²SCAN, with Bader's analysis of the density", "program": "our DFT code", "known_error": "In our tests on ten compounds of lanthanides with 4f in the core, our DFT code's charge on the lanthanide was 0.03 to 0.08 e higher than VASP's, and no other element's differed by more."}, "notes": ["A Bader charge is not an oxidation state: in a salt it's usually smaller, and in an alloy it also counts how the atoms share the space.", "Our own script averages the atoms' charges, and gives any maximum of the density on a bond between two like atoms of a non-metal or metalloid to those atoms.", "Electrons between the atoms, as in an electride, count as an atom's unless the density has a maximum there.", "The remaining notes are on the crystal's structure and ground state.", "Er is calculated as trivalent, with its 4f electrons held in the core, so their moment and levels are left out. Its PAW file is pslibrary's, regenerated with an added f projector that was set by agreement with VASP."], "structure": {"cell": {"a": 3.481, "c": 10.459}, "sites": [["Er", "2a", 0, 0, 0], ["Ni", "4d", 0, 0.5, 0.25], ["B", "4e", 0, 0, 0.3577], ["C", "2b", 0, 0, 0.5]], "relaxed_in": "r²SCAN", "starting_structure": "a calculated one from the Materials Project"}, "values": {"mean_charges_e": {"Er": 1.8, "Ni": -0.13, "B": 0.49, "C": -2.51}, "mean_basin_volumes_Å3": {"Er": 13.4, "Ni": 11.7, "B": 6.5, "C": 13.6}}, "ground_state": {"method": "r²SCAN", "program": "our DFT code", "energy_above_hull_meV_per_atom": 0, "magnetic_order_without_4f_moments": "none"}, "run_times": {"this_property": ["Our DFT code, r²SCAN single point with Bader charges (6 atoms, 1,600 k-points): 17 s on 4 vCPUs (AMD EPYC)."]}}